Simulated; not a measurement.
{"formula": "ScMgCu4Zn2", "space_group": "P4/mmm", "property": "electric field gradients and quadrupole couplings", "method": {"name": "r²SCAN", "program": "dft", "known_error": "In our tests on 74 crystals, 83 quadrupole couplings of various elements lay typically 10% from the measured ones, and within 25% four times in five, though small ones can be far off."}, "notes": ["The gradients are for atoms at rest. Vzz is the tensor's principal value of largest size. A coupling is the size of eQVzz/h, for the isotope's tabulated quadrupole moment Q (Stone, IAEA, INDC(NDS)-0833, 2021). A site's number counts its element's sites in the structure's order."], "caution": "Some of these results are doubtful; see the notes after them.", "structure": {"cell": {"a": 4.302, "c": 6.069}, "sites": [["Sc", "1a", 0, 0, 0], ["Mg", "1d", 0.5, 0.5, 0.5], ["Cu", "4i", 0, 0.5, 0.2574], ["Zn", "1b", 0, 0, 0.5], ["Zn", "1c", 0.5, 0.5, 0]], "relaxed_in": "r²SCAN", "starting_structure": "a calculated one from the Open Quantum Materials Database"}, "values": {"sites": {"Sc": {"Vzz_1e21_V_per_m2": -0.75, "asymmetry": 0.0, "isotope": "45Sc", "quadrupole_coupling_size_MHz": 3.97, "highest_NQR_line_MHz": 0.851}, "Mg": {"Vzz_1e21_V_per_m2": 0.38, "asymmetry": 0.0, "isotope": "25Mg", "quadrupole_coupling_size_MHz": 1.83, "highest_NQR_line_MHz": 0.548}, "Cu": {"Vzz_1e21_V_per_m2": -0.34, "asymmetry": 0.11, "Vzz_axis": "along c", "isotope": "63Cu", "quadrupole_coupling_size_MHz": 1.8, "highest_NQR_line_MHz": 0.903}, "Zn1": {"Vzz_1e21_V_per_m2": -2.7, "asymmetry": 0.0, "isotope": "67Zn", "quadrupole_coupling_size_MHz": 7.97, "highest_NQR_line_MHz": 2.39}, "Zn2": {"Vzz_1e21_V_per_m2": 2.2, "asymmetry": 0.0, "isotope": "67Zn", "quadrupole_coupling_size_MHz": 6.49, "highest_NQR_line_MHz": 1.95}}}, "ground_state": {"method": "r²SCAN", "program": "dft", "energy_above_hull_meV_per_atom": 85, "magnetic_order": "none"}, "notes_on_the_results": {"notes": ["At Cu, a coarser mesh of k-points changes the gradient by 10%.", "By Löwdin's projections, Cu's d orbitals hold 9.79 electrons, and dxy + dx²−y² − (dxz + dyz)/2 − dz² is 0.00, with z along the axis of Vzz. These counts move charge from anions to cations, so they compare only between sites with like neighbours, and to about 0.03 electron. A positive imbalance makes Vzz more positive, but uneven p orbitals, which aren't counted, often outweigh it.", "At Sc, Mg, Zn1 and Zn2, a coarser mesh of k-points may change the gradient by up to a quarter, or by 0.04 × 10²¹ V/m² where it is small."]}, "run_times": {"this_property": ["r²SCAN single point with electric field gradients (8 atoms, 3,528 k-points): 18 s on 16 vCPUs (AMD EPYC).", "r²SCAN single point with electric field gradients (8 atoms, 1,694 k-points): 28 s on 4 vCPUs (AMD EPYC).", "r²SCAN single point (8 atoms, 768 k-points): 25 s on 4 vCPUs (Intel Xeon).", "Together these used 8.3 vCPU-minutes."]}}